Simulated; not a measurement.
{"formula": "C2H5CuO4P", "space_group": "P2_1/c", "property": "one free layer's structure and bands, and the energy to peel it off the crystal", "method": {"name": "r²SCAN+rVV10, with HSE06 for the gap that is marked so", "program": "dft", "known_error": "Layers with moments or a Hubbard U are all but untested against measurement, and in our tests of r²SCAN+rVV10 on others its exfoliation energies lay within the wide scatter of measurements for three crystals and 35% under the one measurement for a fourth, the gaps of 11 monolayers were on average a fifth narrower than tunnelling spectra give on a substrate (which itself narrows them), and the ionisation energies of three dichalcogenides were within 0.15 eV of the usual values on a substrate, so that with the narrow gaps their affinities came out 0.4 to 0.6 eV too large, while wide-gap BN's ionisation energy was 1.5 eV too small. Those tests were all without HSE06."}, "notes": ["Here k is in the reciprocal vectors of the layer's cell.", "The layer's values leave out spin–orbit coupling.", "The free layer keeps the order of spins that it has within the crystal, and no other was tried.", "The shortest contact between the crystal's layers is H–O.", "The layer was relaxed with about 14 Å of vacuum between its images, keeping its symmetry, and wasn't tested for distortions or unstable vibrations. Its cell is converged to about 0.3% by its stress, with any steps made between relaxations in fixed cells.", "The space group and the ground state are the bulk crystal's, as are the sizes of the errors in the later notes, though their warnings about the method hold for the layer too.", "The remaining notes are on the crystal's structure and ground state.", "r²SCAN binds monovalent Cu in oxides too weakly against divalent Cu and the metal, by about 0.1 eV for each Cu atom in our test against measurement. So it makes Cu₂O unstable against CuO and Cu, though the real one is stable.", "Without a U, the gap in r²SCAN+rVV10 of a compound with moments on an open d shell can be several times too narrow.", "r²SCAN+rVV10 can choose the wrong magnetic order, or give one to a crystal that really has none."], "caution": "Some of these results are doubtful; see the notes after them.", "structure": {"free_layer": {"layer_group_in_its_standard_setting": "p2_1/b11", "cell": {"a": 7.215, "b": 7.558, "gamma": 90.0}, "columns": ["element", "x", "y", "height_Å", "moment_within_its_sphere_μB"], "atoms": [["Cu", 0.4399, 0.1887, -0.419, -0.71], ["Cu", 0.9399, 0.3113, -0.419, 0.71], ["Cu", 0.0601, 0.6887, 0.419, 0.71], ["Cu", 0.5601, 0.8113, 0.419, -0.71], ["H", 0.2668, 0.4542, -5.165, 0.0], ["H", 0.7668, 0.0458, -5.165, 0.0], ["H", 0.4094, 0.3345, -3.913, 0.0], ["H", 0.9094, 0.1655, -3.913, 0.0], ["H", 0.18, 0.6725, -3.454, 0.0], ["H", 0.68, 0.8275, -3.454, 0.0], ["H", 0.2077, 0.0735, -1.927, 0.0], ["H", 0.7077, 0.4265, -1.927, 0.0], ["H", 0.3751, 0.9417, -1.859, 0.0], ["H", 0.8751, 0.5583, -1.859, 0.0], ["H", 0.1249, 0.4417, 1.859, 0.0], ["H", 0.6249, 0.0583, 1.859, 0.0], ["H", 0.2923, 0.5735, 1.927, 0.0], ["H", 0.7923, 0.9265, 1.927, 0.0], ["H", 0.32, 0.1725, 3.454, 0.0], ["H", 0.82, 0.3275, 3.454, 0.0], ["H", 0.0906, 0.8345, 3.913, 0.0], ["H", 0.5906, 0.6655, 3.913, 0.0], ["H", 0.2332, 0.9542, 5.165, 0.0], ["H", 0.7332, 0.5458, 5.165, 0.0], ["C", 0.3194, 0.445, -4.151, 0.0], ["C", 0.8194, 0.055, -4.151, 0.0], ["C", 0.2731, 0.5634, -3.226, 0.0], ["C", 0.7731, 0.9366, -3.226, 0.0], ["C", 0.2269, 0.0634, 3.226, 0.0], ["C", 0.7269, 0.4366, 3.226, 0.0], ["C", 0.1806, 0.945, 4.151, 0.0], ["C", 0.6806, 0.555, 4.151, 0.0], ["P", 0.3521, 0.5489, -1.54, 0.0], ["P", 0.8521, 0.9511, -1.54, 0.0], ["P", 0.1479, 0.0489, 1.54, 0.0], ["P", 0.6479, 0.4511, 1.54, 0.0], ["O", 0.3445, 0.0664, -2.037, -0.04], ["O", 0.8445, 0.4336, -2.037, 0.04], ["O", 0.4932, 0.3969, -1.459, -0.04], ["O", 0.9932, 0.1031, -1.459, 0.04], ["O", 0.4427, 0.7277, -1.223, -0.06], ["O", 0.9427, 0.7723, -1.223, 0.06], ["O", 0.1856, 0.5072, -0.635, 0.05], ["O", 0.6856, 0.9928, -0.635, -0.05], ["O", 0.3144, 0.0072, 0.635, -0.05], ["O", 0.8144, 0.4928, 0.635, 0.05], ["O", 0.0573, 0.2277, 1.223, 0.06], ["O", 0.5573, 0.2723, 1.223, -0.06], ["O", 0.0068, 0.8969, 1.459, 0.04], ["O", 0.5068, 0.6031, 1.459, -0.04], ["O", 0.1555, 0.5664, 2.037, 0.04], ["O", 0.6555, 0.9336, 2.037, -0.04]], "relaxed_in": "r²SCAN+rVV10"}, "bulk_crystal": {"cell": {"a": 9.681, "b": 7.545, "c": 7.178, "beta": 95.34}, "sites": [["Cu", "4e", 0.0453, 0.1882, 0.0658], ["H", "4e", 0.1902, 0.562, 0.6501], ["H", "4e", 0.2015, 0.072, 0.3183], ["H", "4e", 0.3537, 0.677, 0.3721], ["H", "4e", 0.4155, 0.1453, 0.6305], ["H", "4e", 0.4588, 0.521, 0.7066], ["C", "4e", 0.3343, 0.5703, 0.271], ["C", "4e", 0.4359, 0.0376, 0.7296], ["P", "4e", 0.1603, 0.5491, 0.1686], ["O", "4e", 0.0651, 0.5064, 0.3223], ["O", "4e", 0.1252, 0.7268, 0.0713], ["O", "4e", 0.1551, 0.1043, 0.5272], ["O", "4e", 0.2118, 0.0626, 0.1819]], "relaxed_in": "r²SCAN+rVV10", "starting_structure": "a measured one from the Crystallography Open Database"}}, "values": {"exfoliation_energy_meV_per_Å2": 13.2, "exfoliation_energy_meV_per_atom": 14, "layer_band_gap_eV": 1.89, "layer_gap_is_direct": null, "layer_least_direct_gap_eV": 1.9, "layer_least_direct_gap_at": "a point near k = (0.47, −0.18)", "layer_band_gap_hse06_eV": 4.29, "layer_ionisation_energy_eV": 5.74, "layer_electron_affinity_eV": 3.84, "layer_magnetic_order": "antiferromagnetic", "layer_thickness_between_outermost_nuclei_Å": 10.33, "layer_strain_when_freed_percent": {"least": 0.2, "greatest": 0.5}, "layer_spacing_in_the_crystal_Å": 9.64, "shortest_contact_between_layers_Å": 2.46}, "ground_state": {"method": "r²SCAN+rVV10", "program": "dft", "energy_above_hull_meV_per_atom": 179, "magnetic_order": "antiferromagnetic", "kind_of_order_is_decided_in_this_method": false}, "notes_on_the_results": {"notes": ["The layer's gap comes out indirect, with its valence top at a point near k = (0.43, −0.17) and its conduction bottom at S, but by under 0.1 eV, too little for the method to settle.", "In HSE06, by the DFT code, at the same positions and without spin–orbit coupling, the layer's gap is 4.29 eV. The crystal's gap in HSE06 is 4.21 eV.", "Another pattern of opposed spins may be lower in the crystal.", "The remaining notes are on the crystal's structure and ground state.", "The magnetic order is undecided, since the lowest states are too close to rank with confidence.", "The gap depends on the order: in r²SCAN+rVV10 and on the same k-points, another state, with a net moment of 0.5 μB per formula unit, has a gap that is 0.05 eV narrower."]}, "run_times": {"this_property": ["r²SCAN+rVV10 single point, 11 runs (52 atoms, spin-polarised): from 16 s to 25 s (both of those: 36 k-points) on 16 vCPUs (AMD EPYC), summing to 3.8 min.", "r²SCAN+rVV10 relaxation in a fixed cell, 8 runs (52 atoms, spin-polarised): from 31 s (36 k-points, 6 steps) to 90 s (12 k-points, cell with vacuum, 10 steps) on 16 vCPUs (AMD EPYC), summing to 7.6 min.", "r²SCAN+rVV10 single point with band energies, 2 runs (52 atoms, 12 k-points, spin-polarised, cell with vacuum): 1.7 min (bands at 68 k-points) and 1.9 min (bands at 70 k-points) on 16 vCPUs (AMD EPYC).", "HSE06 single point with band energies (52 atoms, 9 k-points, bands at 4 k-points, spin-polarised, cell with vacuum): 1.8 min on 32 vCPUs (AMD EPYC).", "HSE06 single point with band energies (52 atoms, 18 k-points, bands at 3 k-points, spin-polarised): 94 s on 16 vCPUs (AMD EPYC).", "Together these used 5.4 vCPU-hours."]}}